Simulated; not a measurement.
{"formula": "MgSc4S5", "space_group": "I4/m", "property": "plasma frequency and Fermi velocity", "method": {"name": "r²SCAN", "program": "The DFT code and BoltzTraP2 26.3.1", "known_error": "In our tests on 28 metals, its plasma frequencies missed the measured ones by 13% in the median and were mostly too high, most of all in the magnets Fe and FeSn, at 1.7 and 2.6 times the measured."}, "notes": ["BoltzTraP2 interpolated the bands from 1272 irreducible k-points. The sums over the Fermi surface are at 300 K, without spin–orbit coupling. The plasma frequency is Drude's, unscreened. All electrons are taken to have one mean free path λ, which isn't calculated. Correlations that make electrons heavier are left out."], "values": {"plasma_frequency_eV": 4.43, "rms_fermi_velocity_1e5_m_per_s": 5.46, "resistivity_times_mean_free_path_1e-16_ohm_m2": 14.8, "lowest_plasma_frequency_eV": 3.86, "highest_plasma_frequency_eV": 5.39, "resistivity_times_mean_free_path_along_best_axis_1e-16_ohm_m2": 10.9, "resistivity_times_mean_free_path_along_worst_axis_1e-16_ohm_m2": 17.9}, "structure": {"cell": {"a": 8.239, "c": 5.208}, "sites": [["Mg", "2a", 0, 0, 0], ["Sc", "8h", 0.198, 0.3992, 0], ["S", "2b", 0, 0, 0.5], ["S", "8h", 0.097, 0.7058, 0]], "relaxed_in": "r²SCAN", "starting_structure": "a calculated one from the Alexandria database"}, "ground_state": {"method": "r²SCAN", "program": "dft", "energy_above_hull_meV_per_atom": 49, "magnetic_order": "none"}, "notes_on_the_results": {"notes": ["The plasma frequency is 3.86 eV in the ab plane and 5.39 along c, with a root mean square of 4.43. On their own k-mesh, these sums have 0.45 states per eV and atom at the Fermi level.", "The resistivity times λ is 17.9 × 10⁻¹⁶ Ω m² in the ab plane and 10.9 along c, with a harmonic mean of 14.8."]}, "run_times": {"this_property": ["r²SCAN single point with band energies (10 atoms, 256 k-points, bands at 60 k-points): 17 s on 4 vCPUs (AMD EPYC).", "r²SCAN single point with band energies, 6 runs (10 atoms, 256 k-points): from 8 s (bands at 320 k-points) to 31 s (bands at 1,272 k-points) on 16 vCPUs (AMD EPYC), summing to 81 s.", "BoltzTraP2, band interpolation and Boltzmann transport, 4 runs (10 atoms, 6 bands): from 5 s (60 irreducible k-points) to 15 s (1,272 irreducible k-points) on 4 vCPUs, summing to 35 s.", "Together these used 25 vCPU-minutes."]}}